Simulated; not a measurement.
{"formula": "YSc2As3", "space_group": "Immm", "property": "optical response and colour of a metal", "method": {"name": "r²SCAN", "program": "dft", "known_error": "In our tests on 21 metals, its reflectance near 633 nm missed the measured one by 4 percentage points in the median, but by 19 to 28 in copper, TiN and AuAl₂, and in an earlier test by 38 in VN."}, "notes": ["The spectrum is that of independent particles, without local fields or spin–orbit coupling. The free electrons' damping isn't calculated, but taken as 0.1 eV. The transitions between bands are smeared by 0.1 eV, and their lifetimes, which would smooth peaks and dips, are left out.", "A reflectance is a flat surface's at normal incidence, and the colour is that of its mirror reflection in daylight. They and ε are means over polarisations. The film is free-standing and has that mean ε, and the sunlight is AM1.5G. The sphere is far smaller than the wavelength, and a value for a range is a mean over photon energy.", "The lowest plasmon is taken as the first energy at which ε₁ rises through zero with an ε₂ under 2, or under 5 if that zero is sharp. The strongest peak of energy loss can lie far higher. Over 8 eV ε₁ often grazes zero, so the plasmon can be many eV wide, and another zero could have counted. Its energy hasn't been tested against measurement."], "structure": {"cell": {"a": 3.954, "b": 5.619, "c": 11.859}, "sites": [["Y", "2a", 0, 0, 0], ["Sc", "4i", 0, 0, 0.3346], ["As", "2d", 0.5, 0, 0.5], ["As", "4j", 0.5, 0, 0.1749]], "relaxed_in": "r²SCAN", "starting_structure": "a calculated one from the Alexandria database"}, "values": {"unscreened_plasma_energy_of_free_electrons_eV": 2.3, "polarisation_of_plasmon_and_onset": "none, as they are those of the mean ε", "lowest_plasmon_eV": 16.79, "interband_onset_eV": null, "reflectance_percent": {"450 nm": 39, "550 nm": 40, "633 nm": 41, "650 nm": 42}, "permittivity_at_633_nm": {"ε1": 8.8, "ε2": 13}, "interband_ε2": {"0.5 eV": 2.6, "0.75 eV": 0.41, "1 eV": 3.1, "1.25 eV": 16, "1.5 eV": 15, "2 eV": 13, "3 eV": 12, "5 eV": 7.7}, "colour_CIELAB": {"L*": 70, "a*": 0, "b*": 1, "C*": 1}, "sunlight_absorbed_by_an_opaque_piece_percent": 59, "daylight_through_a_10_nm_film_percent": 33, "width_of_hyperbolic_range_eV": 0.0, "absorption_of_a_small_sphere_in_water_um2_per_um3": {"400 to 700 nm": 12, "700 to 1350 nm": 3.7}, "mean_interband_ε2_from_800_to_2500_nm": 7.3}, "ground_state": {"method": "r²SCAN", "program": "dft", "energy_above_hull_meV_per_atom": 26, "magnetic_order": "none"}, "notes_on_the_results": {"notes": ["The mean ε₁ first rises through zero at 0.58 eV, but with an ε₂ of 4.1 that is too damped to count as a plasmon. With such a loss a zero counts only if its width is under a fifth of its energy, and this one's width is 0.12 eV, which depends on the assumed damping. The lowest zero that is sharp, or has little loss, is the plasmon at 16.79 eV.", "Up to 8 eV, the mean ε₂ of the transitions between bands has a local peak of 16 at 1.4 eV. It is already over 1 at 0.3 eV, the lowest energy that is looked at, so no onset is given. But it falls under 1 higher up. Counting only energies below 5 eV, it stays there longest from 0.63 eV, and that stretch ends at 0.91 eV. A clear window, in which it stays under 1 just above the plasmon, is looked for only where the plasmon lies under 5 eV.", "Between 0.5 and 5 eV, a small sphere of it in water absorbs with its most prominent peak at 0.55 eV, where its cross-section for each volume is 11 μm² per μm³ and ε is −2.0 + 4.7i. By 5 eV that cross-section has risen further, to 53. The sphere's plasmon needs ε₁ near −3.5 and a small ε₂.", "From 5.17 eV to 6.17 eV, ε₁ is negative for one polarisation and positive for another, and that is the widest of several such stretches. But to count as hyperbolic it has to be larger in size than ε₂ in both, and no such range is 0.05 eV wide. Within that stretch it comes nearest at 5.32 eV, where ε is −1.5 + 8.6i along a, 1.4 + 8.1i along b and 1.4 + 8.5i along c."]}, "run_times": {"this_property": ["r²SCAN single point with independent-particle optics (6 atoms, 480 k-points, 240-point k-mesh for the optics, 94 bands, k·p interpolation between the k-points): 44 s on 4 vCPUs (Intel Xeon)."]}}